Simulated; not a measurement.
{"formula": "SrTeSe2", "space_group": "Pm", "property": "point defect", "of": {"defect": "As on Se's site", "site": ["Se", "2c", -0.0094, 0.25, 0.6492]}, "method": {"name": "HSE06 supercell at one k-point, with the atoms held where r²SCAN+rVV10 left them after a search in PBEsol, and corrected for its size", "program": "VASP 6.6.1, with our DFT code for the band gap and the permittivities, and pydefect 0.10.1 for the correction"}, "notes": ["Only the nearest neighbours are listed, so longer bonds may be left out.", "The remaining notes are on the crystal's structure and ground state.", "Without spin–orbit coupling, a narrow gap in r²SCAN+rVV10 of a compound of Sb, Te, Hg or Tl can be too wide as well as too narrow.", "With spin–orbit coupling a gap in r²SCAN+rVV10 is usually too narrow, so it needn't be nearer the real one than the gap without."], "caution": "Some of these results are doubtful; see the notes after them.", "values": {"host_band_gap_eV": 0.94, "stable_charges": [0, -1], "transition_levels": [{"charges": "0/-1", "above_valence_band_eV": null, "below_conduction_band_eV": null}]}, "structure": {"cell": {"a": 4.434, "b": 7.746, "c": 7.077, "beta": 92.34}, "sites": [["Sr", "1a", 0, 0, 0], ["Sr", "1b", 0.0126, 0.5, 0.3013], ["Te", "1a", 0.2559, 0, 0.4734], ["Te", "1b", 0.3258, 0.5, 0.8731], ["Se", "2c", -0.0094, 0.25, 0.6492], ["Se", "2c", 0.5133, 0.2546, 0.1405]], "relaxed_in": "r²SCAN+rVV10", "starting_structure": "a calculated one from the Alexandria database"}, "ground_state": {"method": "r²SCAN+rVV10", "program": "our DFT code", "energy_above_hull_meV_per_atom": 56, "magnetic_order": "none"}, "notes_on_the_results": {"notes": ["Charges from +1 to −1 were calculated, in a supercell of 48 atoms whose images lie 11.5 Å apart. There, at one mean-value k-point, away from Γ, VASP relaxed ten defect structures with PBEsol, and then, with r²SCAN+rVV10, the best at each charge that the defect held. A relaxation stops, often at its first step in the second functional, once it is predicted to gain under 4 meV more in the first or 8 meV in the second, and that gain is counted. One that runs out of steps may have up to 50 meV left. The size correction (after Kumagai and Oba) uses a static permittivity of 9 to 41 by axis. Of two sites it is on the one that is lowest at a charge of −1, by 0.74 eV in PBEsol. Its other charges were started only there, and on another site its levels may differ.", "VASP then ran HSE06 on three of the defect's structures and on the perfect cell, with the atoms held. Those are the states that were stable in r²SCAN or might become so, and the hybrid hasn't tested any other charge. The valence-band top is the perfect cell's highest level, moved by r²SCAN's step from its k-point to the true top, and the gap of 0.9 eV is HSE06's by our DFT code. These values leave out spin–orbit coupling, which narrows the ground state's gap by 0.12 eV.", "A carrier is widely spread in the hybrid. In so small a cell its exchange with itself and the size correction then make its level too deep, so that isn't settled. In our tests such acceptors came out 0.15 to 0.35 eV deeper than measured.", "A charge of +1 isn't counted, since its last carriers are probably the band's own, which only so small a cell holds near the defect.", "As the Fermi level rises through the gap, the defect's charge seems to go from +1 to 0, then −1. (+1/0) isn't settled, and came out 0.12 eV above the valence-band top and 0.81 eV below the conduction-band bottom. (0/−1) isn't settled, and came out 0.22 eV above the valence-band top and 0.72 eV below the conduction-band bottom.", "Counting from the valence-band top, the study from r²SCAN+rVV10's energies, in the same gap, has (0/−1) at 0.07 eV.", "At a charge of −1, it has 2 Te at 2.63 Å and 2 Sr at 3.18 Å, where Se had 2 Te at 2.61 to 2.88 Å and 2 Sr at 3.14 Å, and lies 0.3 Å off the site. At a charge of 0, with one unpaired electron and 46% of the atoms' spin on two Te, one As and one Se, it has 2 Te at 2.61 to 2.66 Å and 2 Sr at 3.21 Å, where Se had 2 Te at 2.61 to 2.88 Å and 2 Sr at 3.14 Å. At a charge of +1, it has 2 Te at 2.60 to 2.66 Å and 2 Sr at 3.23 Å, where Se had 2 Te at 2.61 to 2.88 Å and 2 Sr at 3.14 Å.", "At a charge of +1 and 0 a carrier has a wide orbital, which in so small a cell gains up to 0.09 eV too much by exchange with itself, so it may be bound that much less."], "on_the_method": {"known_error": "Only two deep acceptors' levels were checked, which were 0.06 and 0.13 eV deeper than measured."}}, "run_times": {"this_property": ["Our DFT code, r²SCAN single point, 2 runs (8 atoms): 14 s (45 k-points) and 21 s (168 k-points) on 4 vCPUs (AMD EPYC).", "Our DFT code, r²SCAN single point with band energies (8 atoms, 90 k-points, bands at 176 k-points): 17 s on 16 vCPUs (AMD EPYC).", "Our DFT code, r²SCAN single point with band energies, 2 runs (8 atoms, 90 k-points): 19 s (bands at 20 k-points) and 25 s (bands at 30 k-points) on 4 vCPUs (AMD EPYC).", "Our DFT code, HSE06 single point with band energies (8 atoms, 72 k-points, bands at 4 k-points): 2.3 min on 16 vCPUs (AMD EPYC).", "Our DFT code, r²SCAN single point with band energies (8 atoms, 84 k-points, bands at 4 k-points): 17 s on 4 vCPUs (Intel Xeon).", "Our DFT code, r²SCAN DFPT Γ-point phonons, permittivity and Born charges with their ground state (8 atoms, 90 k-points, 420-point k-mesh for the density and further k-points of its own for the field's response): 90 s on 16 vCPUs (AMD EPYC).", "pydefect, finite-size charge corrections, 12 runs: 2 to 3 s each on 4 vCPUs, summing to 25 s.", "Its runs, timed or not, include those on the perfect crystal, and the semilocal search for the defect's structures."]}}